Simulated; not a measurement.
{"formula": "CuFe2O4", "space_group": "Imma", "property": "relaxed structure and ground state", "method": {"name": "PBE0", "program": "dft", "in_general": "The crystal is relaxed with density functional theory in a plane-wave PAW code, using PBE0, a hybrid functional with a quarter of exact exchange, with spin. DFT starts from a learned potential's guess (PET-MAD or PET-OMat) where that lies near the starting structure, and from the starting structure too where the guess goes far. A few collinear magnetic orders are tried wherever a moment survives, and the relaxation keeps the starting symmetry unless such an order lowers it. All this is at 0 K, for perfectly ordered crystals, without zero-point energy, spin–orbit coupling, a Hubbard U or long-range dispersion forces. Here r²SCAN relaxes each crystal first and searches its magnetic orders. PBE0 then relaxes it again on a coarser k-mesh, and its energy is corrected to the usual mesh by the change that r²SCAN shows between the two. In HSE06, where we tested it, that leaves an error of about 2 meV per atom in an insulator, and up to 20 in a metal. Where both functionals give a crystal no moments and a gap of over 0.15 eV, and r²SCAN shows that the coarser mesh displaces its structure, that is corrected in the same way.", "caveats": ["CuFe₂O₄ is a mostly inverse spinel, cubic when quenched and tetragonal when cooled slowly, with Cu and Fe mixed on the octahedral sites. This is an ordered model of the wholly inverse one, in Imma."]}, "values": {"volume_Å3_per_atom": 10.54, "density_g_per_cm3": 5.39, "formation_energy_eV_per_atom": -1.456, "band_gap_eV": 3.37, "least_direct_gap_eV": 3.42, "magnetic_order": "ferrimagnetic", "net_spin_moment_μB_per_formula_unit": 1.0, "largest_atomic_spin_moment_μB": 3.99}, "structure": {"cell": {"a": 5.804, "b": 5.759, "c": 8.827}, "sites": [["Cu", "4a", 0, 0, 0], ["Fe", "4c", 0.25, 0.25, 0.25], ["Fe", "4e", 0, 0.25, 0.6099], ["O", "8h", 0, 0.0139, 0.2668], ["O", "8i", 0.232, 0.25, 0.0153]], "relaxed_in": "PBE0", "starting_structure": "a guess, made by putting its elements into the structure of NiFe2O4 from the Materials Project", "before_relaxation": {"space_group": "Imma", "cell": {"a": 5.936, "b": 5.939, "c": 8.341}, "sites": [["Cu", "4a", 0, 0, 0], ["Fe", "4c", 0.25, 0.25, 0.25], ["Fe", "4e", 0, 0.25, 0.6225], ["O", "8h", 0, 0.0135, 0.2477], ["O", "8i", 0.2404, 0.25, 0.0084]]}}, "notes_on_the_results": {"notes": ["Relaxed CuFe₂O₄: space group Imma, 14 atoms in the primitive cell, 10.54 Å³ per atom, 5.39 g/cm³", "Neighbours: Cu has 6 O (4 at 1.98 and 2 at 2.36 Å) [CuO₆ octahedron, uneven bonds, angles 85 to 95°]. Fe1 has 6 O (4 at 1.99 and 2 at 2.07 Å) [FeO₆ octahedron, angles 86 to 94°]. Fe2 has 4 O (2 at 1.87 and 2 at 1.91 Å) [FeO₄ tetrahedron]. O1 has 3 Fe (1 at 1.87 and 2 at 1.99 Å) and 1 Cu at 2.36 Å. O2 has 2 Fe at 1.91 and 2.07 Å and 2 Cu at 1.98 Å. The shortest Cu–Cu distance is 2.88 Å, Fe–Fe 2.90 Å and Cu–Fe 3.01 Å.", "Formation energy: −1.456 eV per atom, from fcc Cu (space group Fm-3m), ferromagnetic bcc Fe (space group Im-3m) and O₂ molecules.", "Magnetism: ferrimagnetic, with a net moment of 1.00 μB per formula unit (μ₀M = 0.158 T). Spins are parallel out to 3.01 Å, and opposed in all of the Cu–Fe2 pairs at 3.38 Å and in all of the Fe1–Fe2 pairs at 3.45 Å. The moments within atomic spheres, whose radii are about 0.4 of each atom's shortest bond and so grow with it, are Cu 0.73, Fe1 3.99, Fe2 −3.78, O1 0.05, O2 0.07 μB. r²SCAN searched the magnetic orders from 29 collinear starts, and its best with opposed spins was then relaxed in PBE0, as were parallel spins. In PBE0 it lies 142 meV per Cu or Fe atom below them. In r²SCAN itself, the best order with opposed spins lies 213 meV per Cu or Fe atom below parallel spins.", "r²SCAN had relaxed the crystal to 10.46 Å³ per atom.", "Band gap (PBE0): 3.37 eV, from the top of the valence bands at Γ in the majority spin to the bottom of the conduction bands at Γ in the other. The least direct gap within one spin is 3.42 eV, at Γ. On this structure r²SCAN's gap is 0.58 eV, from a point near k = (0.33, 0, 0) to Γ, and its least direct gap within one spin is 0.62 eV. Here k is in the reciprocal axes of the conventional cell."]}, "run_times": {"this_calculation": ["The learned potential PET-OMat, first guess at the structure, which DFT may not use (14 atoms): 7 s on 4 vCPUs (AMD EPYC).", "r²SCAN single point, 24 runs: from 4 s (14 atoms, 72 k-points, light settings) to 54 s (14 atoms, 72 k-points, spin-polarised, light settings) on 4 vCPUs, summing to 6.1 min.", "r²SCAN single point, 14 runs (spin-polarised): from 7 s (28 atoms, 64 k-points, light settings) to 34 s (28 atoms, 54 k-points, light settings) on 16 vCPUs, summing to 3.3 min.", "r²SCAN relaxation (14 atoms, 5×5×5 k-mesh, spin-polarised, 7 steps): 47 s on 16 vCPUs (AMD EPYC).", "r²SCAN single point (14 atoms, 72 k-points, spin-polarised, light settings): 10 s on 4 vCPUs (AMD EPYC).", "r²SCAN relaxation (14 atoms, 5×5×5 k-mesh, spin-polarised, 6 steps): 10 s on 16 vCPUs (Intel Xeon).", "PBE0 single point, 3 runs (14 atoms, 48 k-points, spin-polarised): 26 to 34 s each on 16 vCPUs, summing to 88 s.", "PBEsol+U single point, 4 runs (14 atoms, 16 k-points, spin-polarised): 4 to 5 s each on 4 vCPUs (AMD EPYC), summing to 17 s.", "PBEsol+U search for the lowest filling of the orbitals, 2 runs (14 atoms, 16 k-points, spin-polarised, light settings): 6 to 12 s each on 4 vCPUs (Intel Xeon).", "PBE0 single point, 2 runs (14 atoms, 48 k-points, spin-polarised): 94 s to 1.9 min each on 16 vCPUs.", "PBE0 relaxation, 2 runs (14 atoms, 48 k-points, spin-polarised, 5 steps): 74 to 76 s each on 16 vCPUs.", "r²SCAN single point with band energies, 2 runs (14 atoms, 245 k-points, spin-polarised): 7 s (bands at 26 k-points) and 16 s (bands at 143 k-points) on 16 vCPUs.", "PBE0 single point with band energies (14 atoms, 48 k-points, bands at 3 k-points, spin-polarised): 36 s on 16 vCPUs (Intel Xeon).", "Together these used 3.8 vCPU-hours."]}}